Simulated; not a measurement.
{"formula": "YCo2CmO6", "space_group": "Pmc2_1", "property": "relaxed structure and formation energy", "method": {"name": "r²SCAN+U (U = 2.3 eV on Co)", "program": "dft", "known_error": "On oxides and halides with a U in our tests, it missed measured formation enthalpies by 0.03 eV per atom and volumes by 1% on average."}, "notes": ["DFT took every step of the relaxation. No distortion of lower symmetry was looked for, except any that an order of spins or orbitals brings, so the crystal may be unstable against one.", "The values with spin–orbit coupling rest on a further run, with no atom moved and the spins started along c. All the others leave it out. With Pa to Cm we haven't tested the coupling's effect on the formation energy against measurement, and it can differ much between functionals and between programs.", "The hull is built from a list of measured and predicted phases of these elements, in the same method. Most of those were relaxed by a learned potential and then loosely by DFT, which in a few left the potential's cell as it was.", "The energies of the metals with a U, and of O₂, F₂ and Cl₂, each have a shift that is fitted to measured formation enthalpies.", "The density takes Cm's mass number as 247.", "A label such as O1 counts that element's sites, in the structure's order.", "Our list of phases has no other structure of this formula, so none was compared.", "Nearly all the compounds of Cm from which the hull is built are copies of like elements' compounds, so a missing competing phase is likelier than usual.", "Curium has no stable isotope, so this crystal is radioactive.", "In our tests on oxides, the gap in r²SCAN with a U missed measured ones by 0.5 eV on average, and was about as often too wide as too narrow.", "With spin–orbit coupling a gap in r²SCAN+U is usually too narrow, so it needn't be nearer the real one than the gap without.", "r²SCAN+U can choose the wrong magnetic order, or give one to a crystal that really has none."], "caution": "Some of these results are doubtful; see the notes after them.", "values": {"formation_energy_eV_per_atom": -2.504, "energy_above_hull_meV_per_atom": 28, "band_gap_eV": 1.25, "gap_is_direct": false, "least_direct_gap_eV": 1.32, "density_g_per_cm3": 8.59, "volume_Å3_per_atom": 10.63, "magnetic_order": "antiferromagnetic", "kind_of_order_is_decided_in_this_method": true, "net_moment_μB_per_formula_unit": 0.0, "formation_energy_with_spin_orbit_eV_per_atom": -2.498, "band_gap_with_spin_orbit_eV": 0.75, "dimensions_of_bonding": 3, "is_polar": true, "nearest_neighbours_Å": {"Co–O": 1.91, "Y–O": 2.26, "Cm–O": 2.3}, "neighbours": {"Y": "8 O at 2.26 to 2.56 Å [1 more O at 3.08 Å]", "Co": "6 O at 1.91 to 1.96 Å [CoO₆ octahedron]", "Cm": "8 O at 2.30 to 2.66 Å [1 more O at 2.99 Å]", "O1": "2 Co at 1.91 Å (149° apart) and 2 Y at 2.26 and 2.30 Å", "O2": "2 Co at 1.95 Å (155° apart) and 2 Cm at 2.30 and 2.38 Å", "O3": "2 Co at 1.95 and 1.96 Å (150° apart), 2 Y at 2.29 and 2.44 Å and 1 Cm at 2.66 Å", "O4": "2 Co at 1.94 Å (151° apart), 2 Cm at 2.33 and 2.54 Å and 1 Y at 2.56 Å"}, "shortest_distances_of_other_pairs_Å": {"Y–Co": 3.0, "Co–Cm": 3.07, "Y–Y": 3.66, "Co–Co": 3.67, "Cm–Cm": 3.68, "Y–Cm": 3.8}, "lowest_mixture_of_other_formulas": [{"formula": "Co3O4", "space_group": "Fd-3m", "share_of_atoms": 0.467, "formation_energy_eV_per_atom": -1.309, "structure_is_from": "the Materials Project"}, {"formula": "Cm11O20", "space_group": "P-1", "share_of_atoms": 0.258, "formation_energy_eV_per_atom": -3.302, "structure_is_by_analogy": true}, {"formula": "Y2O3", "space_group": "Ia-3", "share_of_atoms": 0.25, "formation_energy_eV_per_atom": -3.96, "structure_is_from": "the Materials Project"}, {"formula": "CmO2", "space_group": "Fm-3m", "share_of_atoms": 0.025, "formation_energy_eV_per_atom": -3.125}], "energy_above_that_mixture_meV_per_atom": 28}, "structure": {"cell": {"a": 7.485, "b": 5.241, "c": 5.417}, "sites": [["Y", "2a", 0, 0.2348, 0], ["Co", "4c", 0.2455, 0.2512, 0.4381], ["Cm", "2b", 0.5, 0.2629, 0.8829], ["O", "2a", 0, 0.3449, 0.4108], ["O", "2b", 0.5, 0.1706, 0.4531], ["O", "4c", 0.1973, 0.0474, 0.7319], ["O", "4c", 0.2886, 0.4506, 0.1425]], "relaxed_in": "r²SCAN+U (U = 2.3 eV on Co)", "before_relaxation": {"source": "a guess, made by putting other elements into another crystal's structure, with its cell estimated from like compounds, by learned potentials and a fit to DFT's volumes", "space_group": "Pmc2_1", "cell": {"a": 7.491, "b": 5.283, "c": 5.348}, "sites": [["Y", "2a", 0, 0.2342, 0], ["Co", "4c", 0.2441, 0.2521, 0.4393], ["Cm", "2b", 0.5, 0.2613, 0.8863], ["O", "2a", 0, 0.3495, 0.4126], ["O", "2b", 0.5, 0.1716, 0.4485], ["O", "4c", 0.1953, 0.0453, 0.7334], ["O", "4c", 0.2888, 0.4539, 0.1436]]}}, "notes_on_the_results": {"notes": ["One compound that might be among its lowest competing phases, Co₃Cm₄O₁₀ (structure by analogy, space group P2_1/c, with 68 atoms in its primitive cell), went uncalculated, so the energy above the hull may be too low.", "Through its 8 O, Y shares faces with 2 Co, edges with 2 Y, 4 Co and 2 Cm, and corners with 2 Y, 2 Co and 4 Cm. Through its 6 O, Co shares faces with 1 Y and 1 Cm, edges with 2 Y and 2 Cm, and corners with 1 Y, 6 Co (Co–O–Co 149 to 155°) and 1 Cm. Through its 8 O, Cm shares faces with 2 Co, edges with 2 Y, 4 Co and 2 Cm, and corners with 4 Y, 2 Co and 2 Cm.", "The formation energy is relative to hcp Y (ferromagnetic in r²SCAN, unlike the real metal; the moments lower that metal by about 40 meV per Y atom), Co's fitted energy, antiferromagnetic distorted double hcp Cm and O₂'s fitted energy.", "The relaxed crystal is itself among the listed phases, one built by analogy with a form of LaNdCo₂O₆.", "Occupations of the d shells' natural orbitals, out of 1 for each spin, with U = 2.3 eV on Co: Co, 1.00, 0.99 × 2, 0.32, 0.31 in both spins.", "The band gap is indirect, from a point near k = (0.46, 0.06, 0.29) to Γ. The least direct gap lies at Γ. Here k is in the reciprocal axes of the conventional cell."]}, "run_times": {"relaxation_and_ground_state": ["r²SCAN+U single point, 25 runs (spin-polarised): from 78 s (20 atoms, 32 k-points, light settings) to 9.6 min (20 atoms, 54 k-points) on 4 vCPUs (Intel Xeon), summing to 76 min.", "r²SCAN+U single point, 10 runs (spin-polarised): from 44 s (20 atoms, 72 k-points, light settings) to 3.0 min (20 atoms, 200 k-points) on 16 vCPUs (Intel Xeon), summing to 13 min.", "r²SCAN+U search for the lowest filling of the orbitals, 2 runs (20 atoms, 18 k-points, spin-polarised, light settings): 6.7 to 18 min each on 4 vCPUs (Intel Xeon).", "r²SCAN+U relaxation (20 atoms, 54 k-points, spin-polarised, 7 steps): 3.2 min on 16 vCPUs (Intel Xeon).", "r²SCAN+U relaxation (20 atoms, 200 k-points, spin-polarised, 8 steps): 12 min on 32 vCPUs (AMD EPYC).", "r²SCAN+U relaxation, with its SCF unconverged (20 atoms, 200 k-points, spin-polarised, 3 steps): 25 min on 16 vCPUs (Intel Xeon).", "r²SCAN+U single point with band energies, 4 runs (20 atoms, spin-polarised): from 70 s (36 k-points, bands at 18 k-points) to 4.8 min (200 k-points, bands at 101 k-points) on 16 vCPUs, summing to 10 min.", "r²SCAN+U+SOC single point with band energies, 2 runs (20 atoms, 36 k-points): 3.5 min (bands at 18 k-points) and 44 min (with a search for the band edges over many further k-points) on 16 vCPUs (Intel Xeon).", "Together these used 40 vCPU-hours."]}}